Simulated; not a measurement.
{"formula": "BaV2F12", "space_group": "C2", "property": "relaxed structure and formation energy", "method": {"name": "r²SCAN+rVV10", "program": "dft", "known_error": "On layered crystals in our tests, it missed measured formation enthalpies by 0.08 eV per atom and volumes by 1.9% on average; but in 131 F-rich crystals, r²SCAN+rVV10, mostly without a U, made every volume smaller than the measured one, by 6% on average. Its competing phases and elements may have used any of our builds. Put on one zero, their energies agreed within 0.13 meV per atom in nine of ten, but about one magnetic run in fifty ended in another state."}, "notes": ["The hull is built from a list of measured and predicted phases of these elements, in the same method. Most of those were relaxed by a learned potential and then loosely by DFT, which in a few left the potential's cell as it was.", "In our tests the cohesive energies of 22 transition metals missed by 0.4 eV per atom on average, and a compound carries its elements' errors in proportion.", "A label such as F1 counts that element's sites, in the structure's order.", "The formation energy is relative to bcc Ba, bcc V and F₂ molecules.", "The gap of a halide in r²SCAN+rVV10 is typically 25 to 35% too narrow, by our tests."], "structure": {"cell": {"a": 4.798, "b": 9.317, "c": 9.569, "beta": 100.89}, "sites": [["Ba", "2a", 0, 0, 0], ["V", "4c", 0.0091, 0.3045, 0.7324], ["F", "4c", 0.0845, 0.4492, 0.1508], ["F", "4c", 0.1315, 0.1642, 0.6443], ["F", "4c", 0.1946, 0.9138, 0.281], ["F", "4c", 0.2116, 0.3752, 0.4126], ["F", "4c", 0.2343, 0.2402, 0.9044], ["F", "4c", 0.2412, 0.6986, 0.787]], "relaxed_in": "r²SCAN+rVV10", "before_relaxation": {"source": "a guess, made by putting other elements into another crystal's structure, and relaxing or resizing it with learned potentials", "space_group": "P1", "cell": {"a": 5.395, "b": 5.438, "c": 9.967, "alpha": 92.81, "beta": 101.76, "gamma": 117.88}, "sites": [["Ba", "1a", 0, 0, 0], ["V", "1a", 0.1907, 0.5434, 0.7004], ["V", "1a", 0.3969, 0.7215, 0.2288], ["F", "1a", 0.0672, 0.5359, 0.0779], ["F", "1a", 0.1691, 0.8053, 0.8167], ["F", "1a", 0.2124, 0.4641, 0.3213], ["F", "1a", 0.2395, 0.2926, 0.6127], ["F", "1a", 0.2479, 0.9373, 0.2697], ["F", "1a", 0.4129, 0.8213, 0.6268], ["F", "1a", 0.5116, 0.6104, 0.8429], ["F", "1a", 0.52, 0.5044, 0.1514], ["F", "1a", 0.5512, 0.9664, 0.1076], ["F", "1a", 0.7143, 0.8994, 0.358], ["F", "1a", 0.8654, 0.4704, 0.5881], ["F", "1a", 0.9815, 0.2813, 0.801]]}}, "values": {"formation_energy_eV_per_atom": -3.272, "energy_above_hull_meV_per_atom": 0, "cohesive_energy_eV_per_atom": 4.79, "band_gap_eV": 3.49, "gap_is_direct": true, "least_direct_gap_eV": 3.49, "density_g_per_cm3": 3.69, "volume_Å3_per_atom": 14.0, "magnetic_order": "none", "dimensions_of_bonding": 2, "is_polar": true, "nearest_neighbours_Å": {"V–F": 1.71, "Ba–F": 2.71}, "neighbours": {"Ba": "12 F at 2.71 to 2.94 Å", "V": "6 F at 1.71 to 1.89 Å [VF₆ octahedron, uneven bonds, angles 83 to 96°]", "F1 and F5": "1 V at 1.86 to 1.89 Å and 2 Ba at 2.71 to 2.94 Å", "F2 and F4": "1 V at 1.71 to 1.72 Å", "F3 and F6": "1 V at 1.77 Å and 1 Ba at 2.79 to 2.86 Å"}, "shortest_distances_of_other_pairs_Å": {"Ba–V": 3.63}, "lowest_mixture_of_other_formulas": [{"formula": "VF5", "space_group": "Pnma", "share_of_atoms": 0.8, "formation_energy_eV_per_atom": -2.949, "structure_is_from": "the Materials Project"}, {"formula": "BaF2", "space_group": "Fm-3m", "share_of_atoms": 0.2, "formation_energy_eV_per_atom": -4.222, "structure_is_from": "the Materials Project"}], "energy_above_that_mixture_meV_per_atom": -68}, "notes_on_the_results": {"notes": ["DFT reaches this structure both by itself and after a learned potential has taken the relaxation's first steps. No distortion of lower symmetry was looked for, except any that an order of spins or orbitals brings, so the crystal may be unstable against one.", "The crystal's relaxation began in space group P1 with 15 atoms in the primitive cell, and ended within 0.03 Å of the higher symmetry of space group C2.", "Through its 12 F, Ba shares faces with 2 V, edges with 2 Ba and 2 V, and corners with 4 Ba and 2 V. Through its 6 F, V shares a face with 1 Ba, an edge with 1 Ba, and a corner with 1 Ba.", "The strongest bonds, judged by their lengths, form layers, and the shortest contact between those is F–F at 2.81 Å.", "Another structure of this formula, one built by analogy in space group P1, is level with the crystal, and has nearly the same volume.", "No moments survive from a start with parallel spins.", "The band gap is direct, at the zone-boundary point k = (0, 0, 0.5). Here k is in the reciprocal axes of the conventional cell."]}, "run_times": {"relaxation_and_ground_state": ["The learned potential PET-OMat, first guess at the structure, which DFT may not use (15 atoms): 14 s on 4 vCPUs (AMD EPYC).", "r²SCAN+rVV10 single point, 2 runs (15 atoms, 40 k-points, spin-polarised): 9 to 11 s each on 16 vCPUs (AMD EPYC).", "r²SCAN+rVV10 relaxation, 5 runs (15 atoms): from 6 s (32 k-points, 2 steps) to 24 s (24 k-points, 13 steps) on 16 vCPUs, summing to 73 s.", "r²SCAN+rVV10 single point with band energies, 2 runs (15 atoms, 60 k-points): 8 s (bands at 7 k-points) and 23 s (bands at 177 k-points) on 16 vCPUs (AMD EPYC).", "Together these used 34 vCPU-minutes."]}}